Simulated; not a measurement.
{"formula": "Rb2U2ZrS6", "space_group": "C2/m", "property": "Bader charges", "method": {"name": "r²SCAN+rVV10, with Bader's analysis of the density", "program": "our DFT code", "known_error": "In our tests on over 100 crystals, our DFT code's and VASP's mean charges of an element differed by 0.01 e in the median, and by about 0.3 e at most, in perchlorates, where our DFT code's match a calculation with all the electrons."}, "notes": ["A Bader charge is not an oxidation state: in a salt it's usually smaller, and in an alloy it also counts how the atoms share the space.", "Our own script averages the atoms' charges, and gives any maximum of the density on a bond between two like atoms of a non-metal or metalloid to those atoms.", "Electrons between the atoms, as in an electride, count as an atom's unless the density has a maximum there.", "The values leave out spin–orbit coupling.", "The remaining notes are on the crystal's structure and ground state.", "A partly filled 5f shell has several states in r²SCAN, and a calculation can end in one that is up to 0.1 eV per atom above the lowest, with another gap and another ranking of the magnetic orders.", "The ground state's moments on uranium are the spins alone, without the orbital moments that spin–orbit coupling brings. The real moments on uranium, and their order, may be quite different, or they may vanish.", "r²SCAN puts the filled 5f levels of uranium too high and the empty ones too low, which can close a gap, and then makes its magnetic order unreliable.", "r²SCAN+rVV10 can give a metal moments that are too large, or that the real one lacks, and can choose the wrong order."], "caution": "The crystal's structure or ground state is in some doubt; see the notes after the results.", "values": {"mean_charges_e": {"Rb": 0.82, "U": 1.96, "Zr": 2.09, "S": -1.28}, "mean_basin_volumes_Å3": {"Rb": 28.3, "U": 20.8, "Zr": 13.3, "S": 32.0}}, "structure": {"cell": {"a": 6.882, "b": 11.803, "c": 8.128, "beta": 106.51}, "sites": [["Rb", "4g", 0, 0.1696, 0], ["U", "4h", 0, 0.334, 0.5], ["Zr", "2c", 0, 0, 0.5], ["S", "4i", 0.2487, 0, 0.3094], ["S", "8j", 0.2226, 0.1578, 0.6907]], "relaxed_in": "r²SCAN+rVV10", "starting_structure": "a calculated one from the Alexandria database"}, "ground_state": {"method": "r²SCAN+rVV10", "program": "our DFT code", "energy_above_hull_meV_per_atom": 23, "magnetic_order": "ferromagnetic", "kind_of_order_is_decided_in_this_method": false}, "notes_on_the_results": {"notes": ["The basins leave out 4% of the cell, where the density is under 0.001 electrons per bohr³.", "The remaining notes are on the crystal's structure and ground state.", "The magnetic order is undecided, since an order that lay near or below parallel spins in rougher runs has no final run on this structure.", "The ground state's bands, in r²SCAN+rVV10, touch or overlap only slightly, and that functional can close a real gap."]}, "run_times": {"this_property": ["Our DFT code, r²SCAN+rVV10 single point with Bader charges, with its SCF unconverged (22 atoms, 160 k-points, spin-polarised): 16 min on 16 vCPUs (Intel Xeon).", "Our DFT code, r²SCAN+rVV10 single point with Bader charges (22 atoms, 160 k-points, spin-polarised): 25 min on 32 vCPUs (Intel Xeon).", "Together these used 18 vCPU-hours."]}}